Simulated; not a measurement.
{"formula": "FeC2O4·2H2O", "space_group": "C2/c", "property": "Bader charges", "method": {"name": "r²SCAN+U+rVV10 (U = 2.5 eV on Fe), with Bader's analysis of the density", "program": "our DFT code", "known_error": "In our tests on over 100 crystals, our DFT code's and VASP's mean charges of an element differed by 0.01 e in the median, and by about 0.3 e at most, in perchlorates, where our DFT code's match a calculation with all the electrons."}, "notes": ["A Bader charge is not an oxidation state: in a salt it's usually smaller, and in an alloy it also counts how the atoms share the space.", "Our own script averages the atoms' charges, and gives any maximum of the density on a bond between two like atoms of a non-metal or metalloid to those atoms.", "The remaining notes are on the crystal's structure and ground state.", "In our tests on oxides, the gap in r²SCAN with a U missed measured ones by 0.5 eV on average, and was about as often too wide as too narrow.", "r²SCAN+U+rVV10 can choose the wrong magnetic order, or give one to a crystal that really has none."], "caution": "The crystal's structure or ground state is in some doubt; see the notes after the results.", "structure": {"cell": {"a": 11.07, "b": 5.585, "c": 9.292, "beta": 124.43}, "sites": [["Fe", "4e", 0, 0.0603, 0.25], ["H", "8f", 0.1696, 0.157, 0.1433], ["H", "8f", 0.2287, 0.3835, 0.6499], ["C", "8f", 0.0517, 0.4384, 0.8512], ["O", "8f", 0.0891, 0.3617, 0.4262], ["O", "8f", 0.0901, 0.2381, 0.9247], ["O", "8f", 0.1844, 0.0583, 0.2395]], "relaxed_in": "r²SCAN+U+rVV10 (U = 2.5 eV on Fe)", "starting_structure": "a measured one from the Crystallography Open Database"}, "values": {"mean_charges_e": {"Fe": 1.53, "H": 0.65, "C": 1.74, "O": -1.27}, "mean_basin_volumes_Å3": {"Fe": 10.1, "H": 1.6, "C": 5.0, "O": 15.3}}, "ground_state": {"method": "r²SCAN+U+rVV10", "program": "our DFT code", "energy_above_hull_meV_per_atom": 40, "magnetic_order": "antiferromagnetic"}, "notes_on_the_results": {"notes": ["The remaining notes are on the crystal's structure and ground state.", "Its volume ends 9% smaller and its cell's a ends 8% shorter than in the measured structure from which it began. The calculation leaves out thermal and zero-point expansion."]}, "run_times": {"this_property": ["Our DFT code, r²SCAN+U+rVV10 single point with Bader charges (52 atoms, 96 k-points, spin-polarised): 1.7 min on 16 vCPUs (AMD EPYC)."]}}